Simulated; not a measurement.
{"formula": "Fe4Ni", "space_group": "I4/m", "property": "relaxed structure and formation energy", "method": {"name": "r²SCAN", "program": "dft", "known_error": "On magnetic metals in our tests, it missed measured formation enthalpies by 0.08 eV per atom and volumes by 2% on average. Its competing phases and elements may have used any of our builds. Put on one zero, their energies agreed within 0.13 meV per atom in nine of ten, but about one magnetic run in fifty ended in another state."}, "notes": ["A learned potential took the relaxation's first steps, and DFT finished it. No distortion of lower symmetry was looked for, except any that an order of spins or orbitals brings, so the crystal may be unstable against one.", "The hull is built from a list of measured and predicted phases of these elements, in the same method. Most of those were relaxed by a learned potential and then loosely by DFT, which in a few left the potential's cell as it was.", "In our tests the cohesive energies of 22 transition metals missed by 0.4 eV per atom on average, and a compound carries its elements' errors in proportion.", "The states at the Fermi level are averaged over about 0.1 eV.", "The formation energy is relative to ferromagnetic bcc Fe and ferromagnetic fcc Ni.", "r²SCAN puts the magnetic metals Cr, Fe and Co too low in energy beside many of their compounds, so one that has been made can seem unstable, most of all where that element is among its competing phases. In our tests, the formation energies of CoSb, Co₂P, Zr₂Co, HfCo₂, FeGe, FeSi and Cr₃Si lay about 0.1 to 0.2 eV per atom above measured ones, but those of Pt's alloys with Cr or Fe (CrPt₃, FePt, FePt₃ and Fe₃Pt) lay about as far below.", "r²SCAN can give a metal moments that are too large, or that the real one lacks, and can choose the wrong order."], "values": {"formation_energy_eV_per_atom": -0.047, "energy_above_hull_meV_per_atom": 11, "cohesive_energy_eV_per_atom": 4.71, "band_gap_eV": 0.0, "states_at_fermi_level_per_eV_per_atom": 0.62, "unenhanced_sommerfeld_coefficient_mJ_per_K2_per_mol_of_atoms": 1.47, "density_g_per_cm3": 8.07, "volume_Å3_per_atom": 11.61, "magnetic_order": "ferromagnetic", "kind_of_order_is_decided_in_this_method": true, "net_moment_μB_per_formula_unit": 11.94, "dimensions_of_bonding": 3, "is_polar": false, "nearest_neighbours_Å": {"Fe–Fe": 2.47, "Fe–Ni": 2.47}, "neighbours": {"Fe": "11 Fe (6 at 2.47, 3 at 2.84 and 2 at 2.89 Å) and 3 Ni (2 at 2.47 and 1 at 2.83 Å)", "Ni": "12 Fe (8 at 2.47 and 4 at 2.83 Å) and 2 Ni at 2.89 Å"}, "lowest_mixture_of_other_formulas": [{"formula": "Fe8Ni", "space_group": "I4/mmm", "share_of_atoms": 0.771, "formation_energy_eV_per_atom": -0.044, "structure_is_from": "Alexandria"}, {"formula": "FeNi", "space_group": "P4/mmm", "share_of_atoms": 0.229, "formation_energy_eV_per_atom": -0.105, "structure_is_from": "the Materials Project"}], "energy_above_that_mixture_meV_per_atom": 11}, "measured": ["Measured on Fe0.8Ni0.2 (alloy): saturation moment per atom 2.22 μB."], "structure": {"cell": {"a": 6.34, "c": 2.888}, "sites": [["Fe", "8h", 0.1998, 0.3994, 0], ["Ni", "2a", 0, 0, 0]], "relaxed_in": "r²SCAN", "before_relaxation": {"source": "a calculated one from the Alexandria database", "space_group": "I4/m", "cell": {"a": 6.349, "c": 2.901}, "sites": [["Fe", "8h", 0.1984, 0.3985, 0], ["Ni", "2a", 0, 0, 0]]}}, "notes_on_the_results": {"notes": ["Another structure of this formula, one from Alexandria in space group Fmmm, lies 26 meV per atom above the crystal."]}, "run_times": {"relaxation_and_ground_state": ["The learned potential PET-OMat, first guess at the structure, which DFT may not use (5 atoms): 10 s on 4 vCPUs (AMD EPYC).", "r²SCAN single point, 10 runs: from 7 s (5 atoms, 648 k-points, light settings) to 23 s (5 atoms, 648 k-points, spin-polarised, light settings) on 4 vCPUs (AMD EPYC), summing to 2.4 min.", "r²SCAN single point, 6 runs (spin-polarised): from 8 s (10 atoms, 324 k-points, light settings) to 26 s (20 atoms, 192 k-points, light settings) on 16 vCPUs (AMD EPYC), summing to 87 s.", "r²SCAN relaxation, 5 runs (spin-polarised): from 10 s (5 atoms, 648 k-points, 6 steps) to 73 s (5 atoms, 648 k-points, 27 steps) on 16 vCPUs (AMD EPYC), summing to 2.2 min.", "r²SCAN single point with band energies (5 atoms, 1,536 k-points, bands at 550 k-points, spin-polarised): 15 s on 16 vCPUs (AMD EPYC).", "Together these used 73 vCPU-minutes."]}}